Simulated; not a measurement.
{"formula": "CaIrSiO6", "space_group": "P-31c", "property": "Mössbauer parameters", "of": {"nucleus": "193Ir"}, "method": {"name": "r²SCAN", "program": "dft", "known_error": "These runs use the DFT code's usual PAW data, as the ground state did."}, "notes": ["The hyperfine field rests on the calculated magnetic order, leaves out its orbital and dipolar parts, which can be as large, and isn't given as a value. It has hardly been tested at this nucleus, and may be several times off.", "Spin–orbit coupling is left out, which can move the gradients at and beside Ir. In our tests it moved some heavy elements' by next to nothing, and Bi's in Bi₂Se₃ by over half.", "The gradients are those of the magnetic state, whose order, uneven filling of the orbitals or slight distortion can give a site a gradient or an asymmetry that the structure's symmetry forbids.", "The gradient at Ir depends on how its open d shell is filled, which spin–orbit coupling, left out here, can change. In our tests on four salts of Fe with nearly degenerate d orbitals, the splittings were mostly 1.6 to 3 times too large.", "The remaining notes are on the crystal's structure and ground state.", "The magnetic orders were compared without spin–orbit coupling, which is strong on Ir, and can change which is lowest.", "r²SCAN can choose the wrong magnetic order, or give one to a crystal that really has none."], "caution": "The crystal's structure or ground state is in some doubt; see the notes after the results.", "values": {"sites": {"Ir": {"isomer_shift_mm_per_s": 0.75, "quadrupole_splitting_mm_per_s": 1.36, "Vzz_1e21_V_per_m2": 8.8, "asymmetry": 0.1, "Vzz_axis": "along c", "contact_hyperfine_field_T": null}}}, "structure": {"cell": {"a": 4.924, "c": 10.038}, "sites": [["Ca", "2b", 0, 0, 0], ["Ir", "2c", "1/3", "2/3", 0.25], ["Si", "2d", "2/3", "1/3", 0.25], ["O", "12i", 0.0218, 0.3805, 0.65]], "relaxed_in": "r²SCAN", "starting_structure": "a calculated one from the Alexandria database"}, "ground_state": {"method": "r²SCAN", "program": "dft", "energy_above_hull_meV_per_atom": 73, "magnetic_order": "antiferromagnetic", "kind_of_order_is_decided_in_this_method": null}, "notes_on_the_results": {"notes": ["The parameters are for atoms at rest. Velocities are for the γ ray of 73 keV. The splitting has the sign of eQVzz, for the ground level's tabulated quadrupole moment Q of +751 mb (Stone, IAEA, INDC(NDS)-0833, 2021).", "At Ir the calculation gives a contact hyperfine field of size 76.1 T.", "By Löwdin's projections in the DFT code, Ir's d orbitals hold 6.57 electrons, and dxy + dx²−y² − (dxz + dyz)/2 − dz² is −0.07, with z along the axis of Vzz. These counts move charge from anions to cations, so they compare only between sites with like neighbours, and to about 0.03 electron. A positive imbalance makes Vzz more positive, but uneven p orbitals, which aren't counted, often outweigh it.", "The isomer shift is against Ir metal, from the density at the nucleus by a straight line that is fitted to the measured shifts of 7 sites. So few sites make the known error itself unsure, and five of them are complex ions, which we calculated in salts of our own choice.", "The remaining notes are on the crystal's structure and ground state.", "The magnetic order is undecided, since the states that were compared may fill their orbitals differently.", "Without a U, the gap in r²SCAN of a compound with moments on an open d shell can be several times too narrow.", "We don't give a verdict on whether the magnetic order is decided, which is in doubt."]}, "run_times": {"this_property": ["r²SCAN single point with electric field gradients (36 atoms, 96 k-points, spin-polarised): 30 s on 16 vCPUs (Intel Xeon).", "r²SCAN single point (36 atoms, 96 k-points, spin-polarised): 50 s on 16 vCPUs (AMD EPYC).", "Together these used 21 vCPU-minutes."]}}